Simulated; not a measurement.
{"formula": "Tl2CdNpS4", "space_group": "P2/m", "property": "relaxed structure and formation energy", "method": {"name": "r²SCAN+rVV10", "program": "dft", "known_error": "On compounds of Pa to Cm in our tests, with or without rVV10, it missed over 50 measured formation enthalpies by 0.07 to 0.08 eV per atom and 147 volumes by 2.2% on average."}, "notes": ["A learned potential took the relaxation's first steps, and DFT finished it. No distortion of lower symmetry was looked for, except any that an order of spins or orbitals brings, so the crystal may be unstable against one.", "The values with spin–orbit coupling rest on a further run, with no atom moved and the spins started along c. All the others leave it out. With Pa to Cm we haven't tested the coupling's effect on the formation energy against measurement, and it can differ much between functionals and between programs.", "The hull is built from a list of measured and predicted phases of these elements, in the same method. Most of those were relaxed by a learned potential and then loosely by DFT, which in a few left the potential's cell as it was.", "In our tests the cohesive energies of Th to Cm missed by up to 1 eV per atom.", "Without spin–orbit coupling, which lowers free atoms of Tl, Pb, Bi and Po, the cohesive energy is too high.", "A label such as Tl1 counts that element's sites, in the structure's order.", "Our list of phases has no other structure of this formula, so none was compared.", "A partly filled 5f shell has several states in r²SCAN, and a calculation can end in one that is up to 0.1 eV per atom above the lowest, with another gap and another ranking of the magnetic orders.", "The moments on neptunium are the spins alone, without the orbital moment, which opposes the spin and is usually as large or larger. The real moments on neptunium, and their order, may be quite different, or they may vanish.", "Neptunium has no stable isotope, so this crystal is radioactive.", "r²SCAN+rVV10 can choose the wrong magnetic order, or give one to a crystal that really has none."], "structure": {"cell": {"a": 6.705, "b": 4.008, "c": 7.854, "beta": 107.77}, "sites": [["Tl", "1a", 0, 0, 0], ["Tl", "1e", 0.5, 0.5, 0], ["Cd", "1f", 0, 0.5, 0.5], ["Np", "1g", 0.5, 0, 0.5], ["S", "2m", 0.2376, 0, 0.6971], ["S", "2n", 0.2739, 0.5, 0.2951]], "relaxed_in": "r²SCAN+rVV10", "before_relaxation": {"source": "a calculated one from the Alexandria database", "space_group": "P2/m", "cell": {"a": 6.837, "b": 4.025, "c": 7.897, "beta": 108.11}, "sites": [["Tl", "1a", 0, 0, 0], ["Tl", "1e", 0.5, 0.5, 0], ["Cd", "1f", 0, 0.5, 0.5], ["Np", "1g", 0.5, 0, 0.5], ["S", "2m", 0.2385, 0, 0.6938], ["S", "2n", 0.2823, 0.5, 0.2975]]}}, "values": {"formation_energy_eV_per_atom": -1.059, "energy_above_hull_meV_per_atom": 24, "cohesive_energy_eV_per_atom": 3.97, "band_gap_eV": 0.93, "gap_is_direct": false, "least_direct_gap_eV": 0.97, "density_g_per_cm3": 7.32, "volume_Å3_per_atom": 25.12, "magnetic_order": "antiferromagnetic", "kind_of_order_is_decided_in_this_method": true, "net_moment_μB_per_formula_unit": 0.0, "formation_energy_with_spin_orbit_eV_per_atom": -1.017, "band_gap_with_spin_orbit_eV": 0.83, "dimensions_of_bonding": 3, "is_polar": false, "nearest_neighbours_Å": {"Np–S": 2.67, "Cd–S": 2.73, "Tl–S": 3.13}, "neighbours": {"Tl1": "6 S (4 at 3.19 and 2 at 3.24 Å) [TlS₆ octahedron, angles 77 to 103°]", "Tl2": "6 S (2 at 3.13 and 4 at 3.20 Å) [TlS₆ octahedron, angles 74 to 106°]", "Cd": "6 S (4 at 2.73 and 2 at 2.79 Å) [CdS₆ octahedron, angles 85 to 95°]", "Np": "6 S (2 at 2.67 and 4 at 2.72 Å) [NpS₆ octahedron, angles 85 to 95°]", "S1": "1 Np at 2.67 Å, 2 Cd at 2.73 Å and 3 Tl (2 at 3.20 and 1 at 3.24 Å)", "S2": "2 Np at 2.72 Å, 1 Cd at 2.79 Å and 3 Tl (1 at 3.13 and 2 at 3.19 Å)"}, "shortest_distances_of_other_pairs_Å": {"Tl–Tl": 3.91, "Cd–Np": 3.91}, "lowest_mixture_of_other_formulas": [{"formula": "Tl4NpS4", "space_group": "C2/m", "share_of_atoms": 0.562, "formation_energy_eV_per_atom": -0.96, "structure_is_from": "Alexandria"}, {"formula": "CdS", "space_group": "P6_3mc", "share_of_atoms": 0.25, "formation_energy_eV_per_atom": -0.786, "structure_is_from": "the Materials Project"}, {"formula": "Np3S5", "space_group": "Pnma", "share_of_atoms": 0.125, "formation_energy_eV_per_atom": -2.07, "structure_is_from": "the Materials Project"}, {"formula": "NpS3", "space_group": "P2_1/m", "share_of_atoms": 0.062, "formation_energy_eV_per_atom": -1.421, "structure_is_by_analogy": true}], "energy_above_that_mixture_meV_per_atom": 24}, "notes_on_the_results": {"notes": ["Through its 6 S, Tl1 shares edges with 6 Tl, 4 Cd and 2 Np, and corners with 6 Np. Through its 6 S, Tl2 shares edges with 6 Tl, 2 Cd and 4 Np, and corners with 6 Cd. Through its 6 S, Cd shares edges with 6 Tl, 2 Cd and 4 Np, and corners with 6 Tl. Through its 6 S, Np shares edges with 6 Tl, 4 Cd and 2 Np, and corners with 6 Tl.", "The formation energy is relative to hcp Tl, hcp Cd, α-Np and orthorhombic S₈.", "Its gap is called direct or indirect in the zone of the magnetic cell, which is twice as large as the crystal's primitive cell and folds its bands. r²SCAN puts the filled 5f levels of neptunium too high and the empty ones too low, so the real gap may be much wider than r²SCAN's.", "Spin–orbit coupling changes the gap by at most a third, and on average narrows the direct gaps by under a third of the least one, so the bands are taken not to be inverted by it."]}, "run_times": {"relaxation_and_ground_state": ["The learned potential PET-OMat, first guess at the structure, which DFT may not use (8 atoms): 10 s on 4 vCPUs (AMD EPYC).", "r²SCAN+rVV10 single point, 6 runs (8 atoms): from 32 s (96 k-points, light settings) to 2.5 min (100 k-points, spin-polarised, light settings) on 4 vCPUs (Intel Xeon), summing to 11 min.", "r²SCAN+rVV10 single point, 8 runs (spin-polarised): from 43 s (16 atoms, 50 k-points, light settings) to 2.0 min (8 atoms, 256 k-points) on 16 vCPUs (Intel Xeon), summing to 8.1 min.", "r²SCAN+rVV10 relaxation, 3 runs (spin-polarised): from 85 s (8 atoms, 200 k-points, 2 steps) to 3.3 min (8 atoms, 96 k-points, 9 steps) on 16 vCPUs (Intel Xeon), summing to 6.9 min.", "r²SCAN+rVV10 single point with band energies, 4 runs (16 atoms, spin-polarised): from 72 s (18 k-points, bands at 11 k-points) to 3.9 min (100 k-points, bands at 70 k-points) on 16 vCPUs (Intel Xeon), summing to 11 min.", "r²SCAN+rVV10+SOC single point with band energies, 2 runs (16 atoms, 18 k-points): 5.8 min (bands at 11 k-points) and 30 min (with a search for the band edges over many further k-points) on 16 vCPUs (Intel Xeon).", "Together these used 17 vCPU-hours."]}}